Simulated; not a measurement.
{"formula": "Fe2NbIn", "space_group": "P4/mmm", "property": "magnetic moments under pressure", "method": {"name": "r²SCAN, from cells of slightly less and more volume with the shape and atoms relaxed, at 0 K", "program": "dft", "known_error": "In our tests of r²SCAN on three strongly magnetic metals, the net moment's fall with pressure was within 12% of the measured one in two of them, but three times too small in YFe₂, and in 29 crystals whose d ln m/d ln V was 1 or more, another meta-GGA found no magnetic order in half, and typically differed by a factor of two in the rest."}, "notes": ["The remaining notes are on the crystal's structure and ground state.", "r²SCAN puts the magnetic metals Cr, Fe and Co too low in energy beside many of their compounds, so one that has been made can seem unstable, most of all where that element is among its competing phases.", "r²SCAN can give a metal moments that are too large, or that the real one lacks, and can choose the wrong order."], "values": {"log_moment_slope_with_log_volume": 1.03, "hydrostatic_bulk_modulus_GPa": 133}, "structure": {"cell": {"a": 4.336, "c": 3.267}, "sites": [["Nb", "1a", 0, 0, 0], ["Fe", "2e", 0, 0.5, 0.5], ["In", "1c", 0.5, 0.5, 0]], "relaxed_in": "r²SCAN", "starting_structure": "a guess, made by putting other elements into a known structure and scaling its cell"}, "ground_state": {"method": "r²SCAN", "program": "dft", "energy_above_hull_meV_per_atom": 148, "magnetic_order": "antiferromagnetic"}, "notes_on_the_results": {"notes": ["With 2% less and more volume (steps of 0.02 in ln V), and the shape and atoms relaxed, in the same magnetic order, the pressure changes by +2.76 and −2.55 GPa, which is a bulk modulus of 133 GPa. Each 1% of volume changes a by 0.27% and c by 0.46%.", "The integral of the spin density's size, which is 1.46 μB per atom, changes by −2.12% when squeezed and by +2.01% when stretched, so d ln m/d ln V is 1.03."]}, "run_times": {"this_property": ["r²SCAN relaxation in a fixed cell, 5 runs (8 atoms, 720 k-points, spin-polarised, 1 step): 9 to 40 s each on 16 vCPUs, summing to 88 s."]}}